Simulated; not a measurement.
{"formula": "Sr6YMn(BO3)6", "space_group": "P-1", "property": "electric field gradients and quadrupole couplings", "method": {"name": "r²SCAN+U (U = 1.7 eV on Mn)", "program": "dft", "known_error": "In our tests on 74 crystals, none a known magnet or with a U, 83 quadrupole couplings lay typically 10% from the measured ones, but small ones can be far off, and in four salts with nearly degenerate d orbitals Fe's Mössbauer splittings were mostly 1.6 to 3 times too large."}, "notes": ["The gradients are for atoms at rest. Vzz is the tensor's principal value of largest size. A coupling is the size of eQVzz/h, for the isotope's tabulated quadrupole moment Q (Stone, IAEA, INDC(NDS)-0833, 2021). A site's number counts its element's sites in the structure's order.", "The gradients are those of the magnetic state, whose order, uneven filling of the orbitals or slight distortion can give a site a gradient or an asymmetry that the structure's symmetry forbids. Where it makes a site's atoms differ, the largest is given. An NQR line leaves out the hyperfine field of that order, which would split it.", "The remaining notes are on the crystal's structure and ground state.", "In our tests on oxides, the gap in r²SCAN with a U missed measured ones by 0.5 eV on average, and was about as often too wide as too narrow.", "r²SCAN+U can choose the wrong magnetic order, or give one to a crystal that really has none.", "With a U, an order of the d orbitals can distort a crystal far more than it really does."], "caution": "Some of these results are doubtful; see the notes after them.", "structure": {"cell": {"a": 7.629, "b": 7.636, "c": 7.786, "alpha": 104.65, "beta": 105.67, "gamma": 105.36}, "sites": [["Sr", "2i", 0.1649, 0.2639, 0.6536], ["Sr", "2i", 0.2703, 0.6494, 0.1625], ["Sr", "2i", 0.3487, 0.8311, 0.7356], ["Y", "1a", 0, 0, 0], ["Mn", "1h", 0.5, 0.5, 0.5], ["B", "2i", 0.0518, 0.3743, 0.2978], ["B", "2i", 0.2968, 0.0498, 0.3782], ["B", "2i", 0.3793, 0.2985, 0.0398], ["O", "2i", 0.0079, 0.819, 0.7219], ["O", "2i", 0.0679, 0.5524, 0.8009], ["O", "2i", 0.183, 0.2779, 0.985], ["O", "2i", 0.2015, 0.9302, 0.4527], ["O", "2i", 0.2344, 0.5003, 0.4315], ["O", "2i", 0.2786, 0.9899, 0.1892], ["O", "2i", 0.4284, 0.2346, 0.4993], ["O", "2i", 0.442, 0.1862, 0.9215], ["O", "2i", 0.4926, 0.5627, 0.7892]], "relaxed_in": "r²SCAN+U (U = 1.7 eV on Mn)", "starting_structure": "a calculated one from the Materials Cloud three-dimensional crystals database, as copied in the data set Massive Atomic Diversity"}, "values": {"sites": {"Sr1": {"Vzz_1e21_V_per_m2": 5.37, "asymmetry": 0.79, "isotope": "87Sr", "quadrupole_coupling_size_MHz": 39.6, "highest_NQR_line_MHz": 6.26}, "Sr2": {"Vzz_1e21_V_per_m2": -5.1, "asymmetry": 0.29, "isotope": "87Sr", "quadrupole_coupling_size_MHz": 37.6, "highest_NQR_line_MHz": 6.22}, "Sr3": {"Vzz_1e21_V_per_m2": -5.35, "asymmetry": 0.77, "isotope": "87Sr", "quadrupole_coupling_size_MHz": 39.5, "highest_NQR_line_MHz": 6.25}, "Y": {"Vzz_1e21_V_per_m2": 4.27, "asymmetry": 0.88}, "Mn": {"Vzz_1e21_V_per_m2": -5.66, "asymmetry": 0.24, "isotope": "55Mn", "quadrupole_coupling_size_MHz": 45.2, "highest_NQR_line_MHz": 13.4}, "B1": {"Vzz_1e21_V_per_m2": 2.66, "asymmetry": 0.26, "Vzz_axis": "at 90° to its shortest bond (to O)", "isotope": "11B", "quadrupole_coupling_size_MHz": 2.61, "highest_NQR_line_MHz": 1.32}, "B2": {"Vzz_1e21_V_per_m2": 2.66, "asymmetry": 0.27, "Vzz_axis": "at 90° to its shortest bond (to O)", "isotope": "11B", "quadrupole_coupling_size_MHz": 2.61, "highest_NQR_line_MHz": 1.32}, "B3": {"Vzz_1e21_V_per_m2": 2.67, "asymmetry": 0.16, "Vzz_axis": "at 90° to its shortest bond (to O)", "isotope": "11B", "quadrupole_coupling_size_MHz": 2.62, "highest_NQR_line_MHz": 1.32}, "O1": {"Vzz_1e21_V_per_m2": -5.86, "asymmetry": 0.68, "isotope": "17O", "quadrupole_coupling_size_MHz": 3.63, "highest_NQR_line_MHz": 1.01}, "O2": {"Vzz_1e21_V_per_m2": -6.03, "asymmetry": 0.42, "isotope": "17O", "quadrupole_coupling_size_MHz": 3.73, "highest_NQR_line_MHz": 1.08}, "O3": {"Vzz_1e21_V_per_m2": -5.5, "asymmetry": 0.88, "isotope": "17O", "quadrupole_coupling_size_MHz": 3.4, "highest_NQR_line_MHz": 0.918}, "O4": {"Vzz_1e21_V_per_m2": -5.85, "asymmetry": 0.5, "isotope": "17O", "quadrupole_coupling_size_MHz": 3.62, "highest_NQR_line_MHz": 1.04}, "O5": {"Vzz_1e21_V_per_m2": 7.03, "asymmetry": 0.91, "isotope": "17O", "quadrupole_coupling_size_MHz": 4.35, "highest_NQR_line_MHz": 1.17}, "O6": {"Vzz_1e21_V_per_m2": -5.7, "asymmetry": 0.8, "isotope": "17O", "quadrupole_coupling_size_MHz": 3.53, "highest_NQR_line_MHz": 0.964}, "O7": {"Vzz_1e21_V_per_m2": 7.18, "asymmetry": 0.68, "isotope": "17O", "quadrupole_coupling_size_MHz": 4.45, "highest_NQR_line_MHz": 1.24}, "O8": {"Vzz_1e21_V_per_m2": -6.06, "asymmetry": 0.47, "isotope": "17O", "quadrupole_coupling_size_MHz": 3.75, "highest_NQR_line_MHz": 1.08}, "O9": {"Vzz_1e21_V_per_m2": -6.04, "asymmetry": 0.6, "isotope": "17O", "quadrupole_coupling_size_MHz": 3.74, "highest_NQR_line_MHz": 1.06}}}, "ground_state": {"method": "r²SCAN+U", "program": "dft", "energy_above_hull_meV_per_atom": 0, "magnetic_order": "ferromagnetic", "kind_of_order_is_decided_in_this_method": false}, "notes_on_the_results": {"notes": ["By Löwdin's projections, B1's p orbital along the axis of Vzz holds 0.56 electrons, and the two across it 0.65 each on average; B2's p orbital along the axis of Vzz holds 0.55 electrons, and the two across it 0.65 each on average; B3's p orbital along the axis of Vzz holds 0.56 electrons, and the two across it 0.65 each on average. These counts move charge from anions to cations, so they compare only between sites with like neighbours, and to about 0.03 electron. So small an imbalance says little about the gradient.", "Where the asymmetry is near 1, Vzz's sign and axis say little.", "The remaining notes are on the crystal's structure and ground state.", "The crystal's relaxation began in space group R-3 with 32 atoms in the primitive cell, and didn't keep that symmetry.", "The magnetic order is undecided, since the lowest states are too close to rank with confidence. The spins lie 7.6 Å or more apart and hardly couple, so they would be paramagnetic at all but the lowest temperatures.", "The gap depends on the order: in r²SCAN+U and on the same k-points, another state, with opposed spins and no net moment, has a gap that is 0.07 eV wider.", "The electrons with a U may settle in several states, and this is the lowest that a search found in this cell."]}, "run_times": {"this_property": ["r²SCAN+U single point with electric field gradients (32 atoms, 120 k-points, spin-polarised): 90 s on 16 vCPUs (Intel Xeon).", "r²SCAN+U single point (32 atoms, 120 k-points, spin-polarised): 91 s on 16 vCPUs (AMD EPYC).", "Together these used 48 vCPU-minutes."]}}